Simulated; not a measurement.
{"formula": "Cs3LaCl6", "space_group": "C2/c", "property": "refractive index and optical absorption", "method": {"name": "r²SCAN+rVV10 by independent particles, moved to HSE06's gap, without excitons, local fields, phonons or spin–orbit coupling", "program": "dft", "known_error": "In our tests on 54 crystals with direct gaps over 1.2 eV, it missed the refractive index measured below the gap by 3% on average, while Abbe numbers were about a quarter too high, and absorption near the edge was often only half the measured."}, "notes": ["r²SCAN+rVV10 misplaces the f levels of La, so the transitions from or to them are unreliable.", "The onsets rest on HSE06's gap, which is too narrow in such halides, and leave out excitons, which lower a real edge and so take back part of that error. In our tests on five, that gap lay from 1.5 eV under the measured edge of absorption to 0.3 above it.", "Coordinates of k are in the reciprocal axes of the conventional cell.", "The remaining notes are on the crystal's structure and ground state.", "The gap of a halide in r²SCAN+rVV10 is typically 25 to 35% too narrow, by our tests."], "caution": "Some of these results are doubtful; see the notes after them.", "values": {"refractive_index_at_long_wavelengths": 1.65, "electronic_permittivity": 2.71, "refractive_index_at_589_nm": 1.67, "refractive_index_at_589_nm_by_polarisation": {"at 11° from c": 1.66, "along b": 1.67, "at 20° from a": 1.67}, "birefringence_at_long_wavelengths": 0.011, "birefringence_at_589_nm": 0.012, "abbe_number": 47, "onset_of_direct_absorption_at_1_per_μm_eV": 6.49, "onset_above_band_gap_eV": 0.17, "onset_of_direct_absorption_at_10_per_μm_eV": 6.68, "direct_absorption_at_589_nm_per_μm": 0, "efficiency_of_an_ideal_solar_cell_0.5_μm_thick_by_direct_absorption_percent": 0.0}, "structure": {"cell": {"a": 27.244, "b": 8.221, "c": 13.04, "beta": 99.11}, "sites": [["Cs", "8f", 0.0494, 0.2074, 0.9227], ["Cs", "8f", 0.1552, 0.1863, 0.6445], ["Cs", "8f", 0.1597, 0.3208, 0.2966], ["La", "4c", 0.25, 0.25, 0], ["La", "4e", 0, 0.2966, 0.25], ["Cl", "8f", 0.0575, 0.2584, 0.442], ["Cl", "8f", 0.0598, 0.0564, 0.1807], ["Cl", "8f", 0.0593, 0.4486, 0.6992], ["Cl", "8f", 0.1728, 0.0411, 0.9179], ["Cl", "8f", 0.171, 0.4498, 0.0303], ["Cl", "8f", 0.2494, 0.1077, 0.1946]], "relaxed_in": "r²SCAN+rVV10", "starting_structure": "a calculated one from the Materials Project"}, "ground_state": {"method": "r²SCAN+rVV10", "program": "dft", "energy_above_hull_meV_per_atom": 18, "magnetic_order": "none"}, "notes_on_the_results": {"notes": ["Every transition is moved up by 1.15 eV, which makes the least direct gap 6.32 eV, as in HSE06. That is also its band gap, to within 0.02 eV.", "The transition across r²SCAN+rVV10's least direct gap, at the zone-boundary point k = (0.5, 0.5, 0), is forbidden or nearly so: its Kane energy 2|p|²/m is under 0.01 eV. The first transition at that point whose mean Kane energy is 1 eV or more lies 0.96 eV higher.", "The polarisations' onsets lie close together: their spread, from where one reaches 1 per μm to where all do, is 0.05 eV.", "Up to 13 eV, the mean ε₂, smoothed by 0.1 eV, has peaks of 3.2 at 7.7 eV and 4.0 at 9.8 eV.", "Spin–orbit coupling, which is left out, narrows the band gap by 0.07 eV, and may move the onsets by as much."]}, "run_times": {"this_property": ["HSE06 single point with band energies (40 atoms, 6 k-points, bands at 4 k-points): 53 s on 32 vCPUs (AMD EPYC).", "r²SCAN+rVV10 single point with independent-particle optics (40 atoms, 15 k-points, 451 bands, k·p interpolation between the k-points): 86 s on 16 vCPUs (AMD EPYC).", "r²SCAN+rVV10 single point with independent-particle optics (40 atoms, 15 k-points, 1 k-point for the optics, 177 empty bands): 52 s on 16 vCPUs (AMD EPYC).", "Together these used 65 vCPU-minutes."]}}